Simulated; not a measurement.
{"formula": "Pd6CuAg2", "space_group": "Fmmm", "property": "orbital make-up of the electronic states", "method": {"name": "r²SCAN, with Löwdin's projections of the states", "program": "our DFT code", "known_error": "In our tests on 61 crystals, our DFT code and VASP agreed within 0.05 eV on a centre and 1 point on a share nine times in ten, but another choice of orbitals often changes a share by 10 to 60% of itself, and typically moves a centre by 0.1 eV, or by 0.3 for an early metal's d and 0.7 for a metal's p."}, "notes": ["Our DFT code projects the states on free atoms' orbitals, made orthogonal by Löwdin's method, and our own script averages over energy, so counts and shares are approximate.", "A shell's centre is the mean energy of the middle 80% of its filled states, over all its element's atoms, and its marks are the means around their 10% and 90% points. Its count includes its share of the bonds, so a formally empty shell has one too.", "Energies are from the Fermi level, and states are counted down to −12 eV. A shell may have gaps between its marks, so its centre is a mean and needn't be a level. Weight in a distant band can pull a mark far out, and the centre too.", "Densities of states are of both spins, and are converged to about 5%, except beside narrow peaks and in dips. Those at the Fermi level are averaged over about 0.1 eV, so beside a steep edge they take in its tail.", "The rest of the states lies in shells that aren't named, such as most elements' outer s, or in no orbital, as between the atoms. Most metals' empty p shells aren't projected on, so their neighbours' counts and shares take in part of that weight."], "structure": {"cell": {"a": 3.878, "b": 11.676, "c": 11.97}, "sites": [["Pd", "8i", 0, 0, 0.3345], ["Pd", "16m", 0, 0.1648, 0.1673], ["Cu", "4a", 0, 0, 0], ["Ag", "8h", 0, 0.3373, 0]], "relaxed_in": "r²SCAN", "starting_structure": "a calculated one from the Alexandria database"}, "values": {"filled_shells": {"Pd 4d": {"electrons_per_atom": 9.4, "centre_eV": -2.23, "lower_mark_eV": -4.4, "upper_mark_eV": -0.4}, "Cu 3d": {"electrons_per_atom": 9.8, "centre_eV": -1.87, "lower_mark_eV": -3.3, "upper_mark_eV": -0.8}, "Ag 4d": {"electrons_per_atom": 9.8, "centre_eV": -4.3, "lower_mark_eV": -5.4, "upper_mark_eV": -2.0}}, "states_at_the_fermi_level_per_eV_per_atom": 0.76, "mean_states_per_eV_per_atom_in_ranges_from_the_fermi_level": {"−1.5 to 0 eV": 1.84, "−0.3 to 0 eV": 1.57, "0 to 0.3 eV": 0.48, "0 to 1.5 eV": 0.32}, "shares_at_the_fermi_level_percent": {"Pd 4d": 82, "Ag 4d": 3, "Cu 3d": 3, "the rest": 11}, "states_at_the_fermi_level_per_eV_per_atom_of_its_element": {"Pd 4d": 0.94, "Cu 3d": 0.21, "Ag 4d": 0.12}}, "ground_state": {"method": "r²SCAN", "program": "our DFT code", "energy_above_hull_meV_per_atom": 30, "magnetic_order": "none"}, "notes_on_the_results": {"notes": ["Within 1.5 eV of the Fermi level the density of states, per eV and atom and averaged over about 0.1 eV, is highest (2.23) at the lower end of that range. Within 1.5 eV of the Fermi level it is lowest (0.25) at +0.80 eV."]}, "run_times": {"this_property": ["Our DFT code, r²SCAN single point with density of states (9 atoms, 10×10×10 k-mesh, 19×19×19 k-mesh for the density of states): 93 s on 16 vCPUs (Intel Xeon)."]}}